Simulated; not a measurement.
{"formula": "Ba5Co4MnO14", "space_group": "P2_1", "property": "Bader charges", "method": {"name": "r²SCAN+U (U = 2.3 eV on Co and 1.7 eV on Mn), with Bader's analysis of the density", "program": "our DFT code", "known_error": "In our tests on over 100 crystals, our DFT code's and VASP's mean charges of an element differed by 0.01 e in the median, and by about 0.3 e at most, in perchlorates, where our DFT code's match a calculation with all the electrons."}, "notes": ["Sites are numbered by element in the order of the structure's list, and are given only where an element's atoms differ by 0.05 e or more.", "A Bader charge is not an oxidation state: in a salt it's usually smaller, and in an alloy it also counts how the atoms share the space.", "Our own script averages the atoms' charges, and gives any maximum of the density on a bond between two like atoms of a non-metal or metalloid to those atoms.", "The remaining notes are on the crystal's structure and ground state.", "In our tests on oxides, the gap in r²SCAN with a U missed measured ones by 0.5 eV on average, and was about as often too wide as too narrow.", "r²SCAN+U can choose the wrong magnetic order, or give one to a crystal that really has none."], "caution": "The crystal's structure or ground state is in some doubt; see the notes after the results.", "values": {"mean_charges_e": {"Ba": 1.61, "Co": 1.57, "Mn": 1.96, "O": -1.16}, "charges_of_unlike_sites_e": {"Co1": 1.68, "Co2": 1.42, "Co3": 1.5, "Co4": 1.69, "O1": -1.08, "O2": -1.21, "O3": -1.17, "O4": -1.17, "O5": -1.18, "O6": -1.16, "O7": -1.17, "O8": -1.18, "O9": -1.17, "O10": -1.21, "O11": -1.2, "O12": -1.17, "O13": -1.16, "O14": -1.07}, "mean_basin_volumes_Å3": {"Ba": 22.1, "Co": 8.0, "Mn": 6.7, "O": 13.1}}, "structure": {"cell": {"a": 9.826, "b": 5.675, "c": 11.912, "beta": 90.03}, "sites": [["Ba", "2a", 0.0781, 0, 0.2276], ["Ba", "2a", 0.0863, 0.997, 0.5766], ["Ba", "2a", 0.2521, 0.5189, 0.9981], ["Ba", "2a", 0.4121, 0.0012, 0.7699], ["Ba", "2a", 0.4195, 0.998, 0.423], ["Co", "2a", 0.0839, 0.9994, 0.861], ["Co", "2a", 0.2498, 0.4975, 0.4996], ["Co", "2a", 0.2504, 0.4987, 0.7068], ["Co", "2a", 0.4171, 0.0013, 0.1397], ["Mn", "2a", 0.2498, 0.4995, 0.2923], ["O", "2a", 0.0863, 0.9735, 0.0061], ["O", "2a", 0.0897, 0.5035, 0.1947], ["O", "2a", 0.1033, 0.4969, 0.6032], ["O", "2a", 0.1683, 0.7495, 0.7993], ["O", "2a", 0.1693, 0.2611, 0.8096], ["O", "2a", 0.1761, 0.7185, 0.3928], ["O", "2a", 0.1767, 0.2775, 0.3915], ["O", "2a", 0.3236, 0.2771, 0.6032], ["O", "2a", 0.3243, 0.7188, 0.602], ["O", "2a", 0.3295, 0.2629, 0.1923], ["O", "2a", 0.3306, 0.7463, 0.1987], ["O", "2a", 0.397, 0.4974, 0.3923], ["O", "2a", 0.4134, 0.5049, 0.8033], ["O", "2a", 0.4197, 0.9814, 0.9943]], "relaxed_in": "r²SCAN+U (U = 2.3 eV on Co and 1.7 eV on Mn)", "starting_structure": "a calculated one from the Materials Project"}, "ground_state": {"method": "r²SCAN+U", "program": "our DFT code", "energy_above_hull_meV_per_atom": 14, "magnetic_order": "ferrimagnetic", "kind_of_order_is_decided_in_this_method": false}, "notes_on_the_results": {"notes": ["The remaining notes are on the crystal's structure and ground state.", "The crystal's relaxation began in space group P2_1/m with 48 atoms in the primitive cell, and didn't keep that symmetry.", "Started from a learned potential's guess instead, DFT relaxes the crystal into another form, with space group P2_1 and 13.84 Å³ per atom, which is 6 meV per atom lower, and which the energy above the hull doesn't count.", "The magnetic order is undecided, since the lowest states are too close to rank with confidence.", "The gap depends on the order: in r²SCAN+U and on the same k-points, another state, with opposed spins and no net moment, has a gap that is 0.07 eV wider."]}, "run_times": {"this_property": ["Our DFT code, r²SCAN+U single point with Bader charges (48 atoms, 72 k-points, spin-polarised): 19 min on 16 vCPUs (Intel Xeon)."]}}